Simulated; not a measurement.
{"formula": "FeSi", "space_group": "P2_13", "property": "the electronic and static permittivities, Born charges and optical vibrations at Γ", "method": {"name": "the dielectric response, starting from the crystal as relaxed in B3LYP", "program": "Our DFT code for the ground state", "in_general": "Perturbation theory gives the electronic permittivity and, except in most magnets, the Born charges. Where it can't take the ground state's functional, another stands in. Harmonic vibrations give the ions' part. Against measurements, r²SCAN's electronic permittivity was typically 5% off (HSE06's 2%), at worst 31% high or 66% low, and the top frequency 3%. Across 120 crystals, r²SCAN's static permittivity was typically 4% off below 20, and 21% above. Our DFT code gives the electrons' response and force constants. A repeat uses VASP. Our own scripts take slopes where runs give only forces or Berry phases, impose symmetry and sum rules, find the modes, and apply Gonze and Lee's formulas."}, "structure": {"cell": {"a": 4.543}, "sites": [["Fe", "4a", 0.115, 0.115, 0.115], ["Si", "4a", 0.4056, 0.4056, 0.4056]], "relaxed_in": "B3LYP", "starting_structure": "a calculated one from the Materials Project"}, "values": {"electronic_permittivity": null, "static_permittivity": null, "refractive_index": null, "birefringence": null, "lowest_optical_vibration_at_Γ_in_cm⁻¹": null, "highest_vibration_at_Γ_without_the_longitudinal_shift_in_cm⁻¹": null, "highest_vibration_at_Γ_with_the_longitudinal_shift_in_cm⁻¹": null}, "notes_on_the_results": {"notes": ["Permittivity: no result. Its electrons found their state only from a start with a U, so the response's own runs could settle in another."]}}